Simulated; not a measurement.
{"formula": "Sr6BiSb2I3", "space_group": "C2/m", "property": "relaxed structure and formation energy", "method": {"name": "r²SCAN+rVV10", "program": "our DFT code"}, "notes": ["A learned potential took the relaxation's first steps, and DFT finished it. No distortion of lower symmetry was looked for, except any that an order of spins or orbitals brings, so the crystal may be unstable against one.", "The values with spin–orbit coupling rest on a further run, with no atom moved. All the others leave it out. In our tests on six compounds, our DFT code and VASP differed by 0.01 eV per atom on average in the coupling's effect on the formation energy.", "The hull is built from a list of measured and predicted phases of these elements, in the same method. Most of those were relaxed by a learned potential and then loosely by DFT, which in a few left the potential's cell as it was.", "Without spin–orbit coupling, which lowers free atoms of Tl, Pb, Bi and Po, the cohesive energy is too high.", "A label such as Sr1 counts that element's sites, in the structure's order.", "Our list of phases has no other structure of this formula, so none was compared.", "Without spin–orbit coupling, the gap in r²SCAN+rVV10 of a compound of Pb, Bi or Po can be far wider than the real one, as it is in PbTe and Bi₂Te₃.", "With spin–orbit coupling a gap in r²SCAN+rVV10 is usually too narrow, so it needn't be nearer the real one than the gap without."], "structure": {"cell": {"a": 8.399, "b": 14.547, "c": 8.269, "beta": 109.78}, "sites": [["Sr", "4i", 0.2651, 0, 0.786], ["Sr", "8j", 0.2395, 0.1682, 0.2138], ["Bi", "2a", 0, 0, 0], ["Sb", "4g", 0, 0.3334, 0], ["I", "2d", 0, 0.5, 0.5], ["I", "4h", 0, 0.1668, 0.5]], "relaxed_in": "r²SCAN+rVV10", "before_relaxation": {"source": "a calculated one from the Alexandria database", "space_group": "C2/m", "cell": {"a": 8.474, "b": 14.681, "c": 8.42, "beta": 109.58}, "sites": [["Sr", "4i", 0.2666, 0, 0.7883], ["Sr", "8j", 0.2389, 0.1686, 0.2114], ["Bi", "2a", 0, 0, 0], ["Sb", "4g", 0, 0.3334, 0], ["I", "2d", 0, 0.5, 0.5], ["I", "4h", 0, 0.1673, 0.5]]}}, "values": {"formation_energy_eV_per_atom": -1.541, "energy_above_hull_meV_per_atom": 11, "cohesive_energy_eV_per_atom": 3.55, "band_gap_eV": 1.34, "gap_is_direct": false, "least_direct_gap_eV": 1.61, "density_g_per_cm3": 4.75, "volume_Å3_per_atom": 39.61, "magnetic_order": "none", "formation_energy_with_spin_orbit_eV_per_atom": -1.53, "band_gap_with_spin_orbit_eV": 1.04, "least_direct_gap_with_spin_orbit_eV": 1.36, "dimensions_of_bonding": 3, "is_polar": false, "nearest_neighbours_Å": {"Sr–Sb": 3.25, "Sr–Bi": 3.28, "Sr–I": 3.56}, "neighbours": {"Sr1": "2 Sb at 3.25 Å, 1 Bi at 3.28 Å and 3 I (1 at 3.56 and 2 at 3.59 Å)", "Sr2": "2 Sb at 3.25 Å, 1 Bi at 3.28 Å and 3 I (1 at 3.56 and 2 at 3.59 Å)", "Bi": "6 Sr at 3.28 Å [octahedron, angles 83 to 97°]", "Sb": "6 Sr at 3.25 Å [octahedron, angles 83 to 96°]", "I1": "6 Sr (2 at 3.56 and 4 at 3.59 Å) [ISr₆ octahedron, angles 85 to 95°]", "I2": "6 Sr (2 at 3.56 and 4 at 3.59 Å) [ISr₆ octahedron, angles 85 to 95°]"}, "lowest_mixture_of_other_formulas": [{"formula": "Sr2SbI", "space_group": "C2/c", "share_of_atoms": 0.667, "formation_energy_eV_per_atom": -1.586, "structure_is_from": "OQMD"}, {"formula": "Sr2BiI", "space_group": "C2/c", "share_of_atoms": 0.333, "formation_energy_eV_per_atom": -1.484, "structure_is_from": "Alexandria"}], "energy_above_that_mixture_meV_per_atom": 11}, "notes_on_the_results": {"notes": ["Through its 3 I, each Sr shares edges with 3 Sr, and corners with 9 Sr (Sr–I–Sr 85 to 180°). That count leaves out Bi and Sb.", "The formation energy is relative to fcc Sr (ferromagnetic in r²SCAN+rVV10, unlike the real metal; the moments lower that metal by about 8 meV per Sr atom), rhombohedral Bi, rhombohedral Sb and solid I₂.", "No moments survive from a start with parallel spins.", "The band gap is indirect, from Γ to the zone-boundary point k = (0.5, 0.5, −0.5). The least direct gap lies at the zone-boundary point k = (0, 1, 0). Here k is in the reciprocal axes of the conventional cell."], "on_the_method": {"known_error": "On compounds with a large volume per atom in our tests, it missed measured formation enthalpies by 0.06 eV per atom and volumes by 1.7% on average. Its competing phases and elements may have used any of our builds. Put on one zero, their energies agreed within 0.13 meV per atom in nine of ten, but about one magnetic run in fifty ended in another state."}}, "run_times": {"relaxation_and_ground_state": ["The learned potential PET-MAD, first guess at the structure, which DFT may not use (12 atoms): 13 s on 4 vCPUs (AMD EPYC).", "Our DFT code, r²SCAN+rVV10 single point, 2 runs (12 atoms): 16 s (18 k-points) and 29 s (3×3×3 k-mesh, spin-polarised) on 4 vCPUs (Intel Xeon).", "Our DFT code, r²SCAN+rVV10 relaxation, 2 runs (12 atoms): 13 s (3×3×3 k-mesh, 6 steps) and 15 s (100 k-points, 2 steps) on 16 vCPUs (Intel Xeon).", "Our DFT code, r²SCAN+rVV10 single point with band energies, 3 runs (12 atoms, 3×3×3 k-mesh): from 9 s (bands at 75 k-points) to 15 s (bands at 47 k-points) on 16 vCPUs, summing to 37 s.", "Our DFT code, r²SCAN+rVV10+SOC single point with band energies, 2 runs (12 atoms, 18 k-points): 23 s (bands at 11 k-points) and 25 s (with a search for the band edges over many further k-points) on 16 vCPUs (Intel Xeon).", "Together these used 34 vCPU-minutes."]}}